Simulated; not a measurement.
{"formula": "PdRhTe4", "space_group": "P2/m", "property": "orbital make-up of the electronic states", "method": {"name": "r²SCAN+rVV10, with Löwdin's projections of the states", "program": "our DFT code", "known_error": "In our tests on 61 crystals, our DFT code and VASP agreed within 0.05 eV on a centre and 1 point on a share nine times in ten, but another choice of orbitals often changes a share by 10 to 60% of itself, and typically moves a centre by 0.1 eV, or by 0.3 for an early metal's d and 0.7 for a metal's p."}, "notes": ["Our DFT code projects the states on free atoms' orbitals, made orthogonal by Löwdin's method, and our own script averages over energy, so counts and shares are approximate.", "A shell's centre is the mean energy of the middle 80% of its filled states, over all its element's atoms, and its marks are the means around their 10% and 90% points. Its count includes its share of the bonds, so a formally empty shell has one too.", "Energies are from the Fermi level, and states are counted down to −12 eV, or −17 for Te 5s and Te 5p. A shell may have gaps between its marks, so its centre is a mean and needn't be a level. Weight in a distant band can pull a mark far out, and the centre too.", "Densities of states are of both spins, and are converged to about 5%, except beside narrow peaks and in dips. Those at the Fermi level are averaged over about 0.1 eV, so beside a steep edge they take in its tail.", "The rest of the states lies in shells that aren't named, such as most elements' outer s, or in no orbital, as between the atoms. Most metals' empty p shells aren't projected on, so their neighbours' counts and shares take in part of that weight.", "These states are calculated without spin–orbit coupling, which would split Te 5p."], "structure": {"cell": {"a": 5.249, "b": 4.007, "c": 6.938, "beta": 90.92}, "sites": [["Pd", "1a", 0, 0, 0], ["Rh", "1f", 0, 0.5, 0.5], ["Te", "2m", 0.2606, 0, 0.3476], ["Te", "2n", 0.2528, 0.5, 0.8319]], "relaxed_in": "r²SCAN+rVV10", "starting_structure": "a calculated one from the Alexandria database"}, "values": {"filled_shells": {"Pd 4d": {"electrons_per_atom": 9.1, "centre_eV": -3.71, "lower_mark_eV": -5.3, "upper_mark_eV": -2.1}, "Rh 4d": {"electrons_per_atom": 8.3, "centre_eV": -2.71, "lower_mark_eV": -4.9, "upper_mark_eV": -1.1}, "Te 5s": {"electrons_per_atom": 1.8, "centre_eV": -11.56, "lower_mark_eV": -12.7, "upper_mark_eV": -7.0}, "Te 5p": {"electrons_per_atom": 4.1, "centre_eV": -3.3, "lower_mark_eV": -5.7, "upper_mark_eV": -0.7}}, "states_at_the_fermi_level_per_eV_per_atom": 0.33, "mean_states_per_eV_per_atom_in_ranges_from_the_fermi_level": {"−1.5 to 0 eV": 0.65, "−0.3 to 0 eV": 0.42, "0 to 0.3 eV": 0.27, "0 to 1.5 eV": 0.43}, "shares_at_the_fermi_level_percent": {"Te 5p": 74, "Rh 4d": 11, "Pd 4d": 8, "Te 5s": 3, "the rest": 4}, "states_at_the_fermi_level_per_eV_per_atom_of_its_element": {"Pd 4d": 0.15, "Rh 4d": 0.21, "Te 5s": 0.016, "Te 5p": 0.36}}, "ground_state": {"method": "r²SCAN+rVV10", "program": "our DFT code", "energy_above_hull_meV_per_atom": 3, "magnetic_order": "none"}, "notes_on_the_results": {"notes": ["Within 1.5 eV of the Fermi level the density of states, per eV and atom and averaged over about 0.1 eV, is highest (0.88) at the lower end of that range. Within 1.5 eV of the Fermi level it is lowest (0.26) at +0.25 eV."]}, "run_times": {"this_property": ["Our DFT code, r²SCAN+rVV10 single point with density of states (6 atoms, 315 k-points, 2,080-point k-mesh for the density of states): 29 s on 16 vCPUs (AMD EPYC)."]}}